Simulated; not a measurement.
{"formula": "Ba3Au3P2", "space_group": "Cmcm", "property": "plasma frequency and Fermi velocity", "method": {"name": "r²SCAN+rVV10", "program": "The DFT code and BoltzTraP2 26.3.1", "known_error": "In our tests on 28 metals, its plasma frequencies missed the measured ones by 13% in the median and were mostly too high, most of all in the magnets Fe and FeSn, at 1.7 and 2.6 times the measured."}, "notes": ["BoltzTraP2 interpolated the bands from 258 irreducible k-points. The sums over the Fermi surface are at 300 K, without spin–orbit coupling. The plasma frequency is Drude's, unscreened. All electrons are taken to have one mean free path λ, which isn't calculated. Correlations that make electrons heavier are left out."], "structure": {"cell": {"a": 4.368, "b": 12.009, "c": 17.313}, "sites": [["Ba", "4c", 0, 0.1099, 0.25], ["Ba", "8f", 0, 0.3646, 0.0891], ["Au", "4c", 0, 0.8329, 0.25], ["Au", "8f", 0, 0.0836, 0.0596], ["P", "8f", 0, 0.356, 0.6043]], "relaxed_in": "r²SCAN+rVV10", "starting_structure": "a calculated one from the Alexandria database"}, "values": {"plasma_frequency_eV": 1.62, "rms_fermi_velocity_1e5_m_per_s": 2.97, "resistivity_times_mean_free_path_1e-16_ohm_m2": 60.4, "lowest_plasma_frequency_eV": 0.72, "highest_plasma_frequency_eV": 2.58, "resistivity_times_mean_free_path_along_best_axis_1e-16_ohm_m2": 25.7, "resistivity_times_mean_free_path_along_worst_axis_1e-16_ohm_m2": 220}, "ground_state": {"method": "r²SCAN+rVV10", "program": "dft", "energy_above_hull_meV_per_atom": 68, "magnetic_order": "none"}, "notes_on_the_results": {"notes": ["The plasma frequency is 2.58 eV along a, 0.82 along b and 0.72 along c, with a root mean square of 1.62. On their own k-mesh, these sums have 0.32 states per eV and atom at the Fermi level.", "The resistivity times λ is 25.7 × 10⁻¹⁶ Ω m² along a, 161 along b and 220 along c, with a harmonic mean of 60.4."]}, "run_times": {"this_property": ["r²SCAN+rVV10 single point with band energies, 5 runs (16 atoms, 120 k-points): from 19 s (bands at 50 k-points) to 98 s (bands at 320 k-points) on 16 vCPUs, summing to 3.4 min.", "BoltzTraP2, band interpolation and Boltzmann transport, 3 runs (16 atoms, 6 bands): from 2 s (50 irreducible k-points) to 2 s (258 irreducible k-points) on 4 vCPUs (Intel Xeon), summing to 6 s.", "Together these used 55 vCPU-minutes."]}}